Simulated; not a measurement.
{"formula": "Cu2ZnSiTe2S2", "space_group": "Fmm2", "property": "phonon spectrum", "method": {"name": "harmonic phonons by finite displacements in r²SCAN", "program": "The DFT code for the forces and phonopy 4.13 for the interpolation, with our own scripts for the force constants and sums", "known_error": "In our tests of r²SCAN on insulators without moments, the highest optical frequency at Γ, without any longitudinal shift, was typically 1.3% from the measured one (91 crystals) and the entropy at 298 K 1.2% (62), with nine in ten within about 6 and 4%, but one soft polar mode was 30% too low."}, "notes": ["The force constants are from frozen waves at 5 distinct wavevectors, on a superlattice that is at least 11 Å across.", "The LO–TO splitting is from Born charges and ε∞ found by perturbation theory with r²SCAN.", "The optical frequencies at Γ are without the shift of the longitudinal modes.", "The sums over the modes are given whether or not the crystal survives to each temperature, and leave out anharmonicity and thermal expansion.", "An instability between the calculated wavevectors could be missed, as could a weak one to a uniform strain.", "The Debye temperature is that of a Debye spectrum with the same mean frequency, and can lie far from the usual one, which rests on the sound waves.", "The dispersion's lines are in the reciprocal axes of the conventional cell, and run from Γ up to the wave that doubles the primitive cell. A point with * is interpolated, which is least sure for the lowest branches, and can make a real mode imaginary. At ζ = 0 the longitudinal modes have their shift for that direction.", "Wavevectors q are in the reciprocal axes of the conventional cell.", "The values leave out spin–orbit coupling.", "The remaining notes are on the crystal's structure and ground state.", "r²SCAN puts Cu's and Ag's filled d levels too high, so such a compound's gap is typically 0.6 to 1.1 eV too narrow, and can close."], "values": {"has_imaginary_modes": false, "highest_frequency_cm-1": 444, "optical_frequencies_at_gamma_cm-1": [60, 64, 76, 94, 95, 111, 148, 153, 155, 168, 173, 180, 189, 247, 248, 263, 281, 289, 363, 417, 420], "highest_longitudinal_frequency_at_gamma_cm-1": 444, "frequencies_at_zone_boundary_cm-1": {"q = (1, 0, 0)": [39, 54, 62, 62, 64, 67, 80, 86, 139, 145, 145, 151, 163, 174, 182, 189, 244, 255, 270, 280, 287, 384, 421, 433], "q = (0, 1, 0)": [40, 50, 55, 62, 63, 79, 89, 96, 134, 136, 150, 162, 172, 177, 185, 190, 234, 252, 263, 278, 283, 376, 428, 433], "q = (0, 0, 1)": [46, 51, 64, 67, 69, 78, 80, 104, 110, 128, 153, 155, 174, 183, 189, 190, 236, 241, 265, 279, 286, 375, 428, 436], "q = (1/2, 1/2, 1/2)": [58, 58, 67, 68, 76, 86, 95, 100, 120, 137, 144, 159, 167, 169, 178, 197, 239, 244, 277, 278, 281, 375, 412, 435]}, "dispersion_cm-1": {"(ζ, 0, 0)": {"ζ = 0": [0, 0, 0, 62, 64, 76, 94, 95, 112, 148, 153, 166, 168, 179, 180, 189, 247, 256, 263, 281, 289, 363, 420, 444], "ζ = 1/4*": [24, 25, 46, 63, 69, 75, 88, 93, 114, 147, 152, 165, 167, 169, 184, 189, 246, 254, 264, 285, 290, 366, 415, 443], "ζ = 1/2*": [43, 52, 60, 68, 68, 80, 86, 86, 116, 142, 148, 156, 165, 168, 185, 189, 244, 252, 267, 286, 290, 372, 411, 439], "ζ = 3/4*": [51, 53, 58, 62, 70, 76, 81, 85, 132, 140, 146, 153, 164, 171, 185, 189, 244, 253, 269, 283, 288, 380, 418, 433], "ζ = 1": [39, 54, 62, 62, 64, 67, 80, 86, 139, 145, 145, 151, 163, 174, 182, 189, 244, 255, 270, 280, 287, 384, 421, 433]}, "(0, ζ, 0)": {"ζ = 0": [0, 0, 0, 60, 65, 76, 94, 95, 111, 148, 154, 155, 168, 173, 180, 197, 247, 248, 267, 281, 289, 376, 417, 420], "ζ = 1/4*": [16, 31, 47, 61, 69, 76, 94, 98, 108, 149, 153, 156, 170, 173, 175, 199, 245, 246, 269, 281, 285, 376, 419, 421], "ζ = 1/2*": [30, 56, 63, 66, 76, 87, 94, 95, 101, 147, 152, 158, 172, 173, 174, 199, 239, 246, 272, 276, 282, 376, 423, 425], "ζ = 3/4*": [39, 59, 61, 62, 73, 79, 83, 100, 119, 144, 151, 161, 172, 176, 179, 195, 235, 250, 267, 276, 283, 376, 426, 431], "ζ = 1": [40, 50, 55, 62, 63, 79, 89, 96, 134, 136, 150, 162, 172, 177, 185, 190, 234, 252, 263, 278, 283, 376, 428, 433]}, "(0, 0, ζ)": {"ζ = 0": [0, 0, 0, 60, 64, 76, 94, 95, 111, 151, 153, 155, 168, 173, 181, 189, 248, 249, 263, 283, 289, 363, 417, 436], "ζ = 1/4*": [18, 19, 32, 61, 64, 75, 93, 94, 110, 149, 153, 156, 169, 175, 181, 189, 246, 248, 263, 282, 289, 365, 419, 436], "ζ = 1/2*": [34, 35, 61, 62, 65, 72, 90, 93, 108, 145, 154, 155, 171, 181, 182, 189, 242, 245, 264, 281, 288, 369, 422, 436], "ζ = 3/4*": [43, 47, 63, 66, 68, 76, 84, 100, 105, 136, 154, 155, 173, 183, 187, 189, 238, 242, 265, 279, 286, 373, 426, 436], "ζ = 1": [46, 51, 64, 67, 69, 78, 80, 104, 110, 128, 153, 155, 174, 183, 189, 190, 236, 241, 265, 279, 286, 375, 428, 436]}}, "density_of_states": {"bin_width_cm-1": 25, "percent_of_modes": [0, 3, 17, 13, 3, 8, 13, 9, 0, 8, 5, 9, 0, 0, 2, 2, 4, 5]}, "mean_frequency_cm-1": 183, "mean_frequency_by_element_cm-1": {"Cu": 120, "Zn": 127, "Si": 337, "Te": 125, "S": 255}, "debye_temperature_of_the_mean_frequency_K": 351, "widest_gap_cm-1": 73, "branch_groups": [{"branches": 16, "range_cm-1": [0, 200], "kinetic_energy_percent": {"Te": 36, "Cu": 35, "Zn": 18}}, {"branches": 2, "range_cm-1": [234, 256], "kinetic_energy_percent": {"S": 75}}, {"branches": 3, "range_cm-1": [263, 290], "kinetic_energy_percent": {"S": 84}}, {"branches": 1, "range_cm-1": [363, 384], "kinetic_energy_percent": {"Si": 86}}, {"branches": 2, "range_cm-1": [411, 444], "kinetic_energy_percent": {"Si": 64, "S": 35}}], "zero_point_energy_meV_per_atom": 34.0, "vibrational_free_energy_meV_per_atom": {"50 K": 33, "100 K": 29, "200 K": 9, "298 K": -22, "600 K": -157, "1000 K": -396}, "vibrational_entropy_J_per_K_mol_atoms": {"50 K": 4.6, "100 K": 12.6, "200 K": 25.3, "298 K": 34.1, "600 K": 50.8, "1000 K": 63.3}, "isochoric_heat_capacity_J_per_K_mol_atoms": {"50 K": 8.0, "100 K": 15.1, "200 K": 21.0, "298 K": 23.0, "600 K": 24.4, "1000 K": 24.7}, "isochoric_specific_heat_at_298_K_J_per_g_K": 0.34, "mean_on_site_force_constant_N_per_m": {"Cu": 65, "Zn": 77, "Si": 210, "Te": 150, "S": 138}, "rms_displacement_along_one_axis_at_298_K_Å": {"Cu": 0.126, "Zn": 0.123, "Si": 0.091, "Te": 0.097, "S": 0.097}, "rms_displacement_along_one_axis_at_0_K_Å": {"Cu": 0.053, "Zn": 0.051, "Si": 0.049, "Te": 0.038, "S": 0.051}, "rms_displacement_by_axis_at_298_K_Å": {"Cu": {"a": 0.13, "b": 0.121, "c": 0.126}, "Zn": {"a": 0.14, "b": 0.108, "c": 0.12}, "Si": {"a": 0.096, "b": 0.088, "c": 0.09}, "Te": {"a": 0.104, "b": 0.091, "c": 0.095}, "S": {"a": 0.098, "b": 0.096, "c": 0.096}}}, "structure": {"cell": {"a": 7.853, "b": 8.047, "c": 11.154}, "sites": [["Cu", "8b", 0.25, 0.25, 0], ["Zn", "4a", 0, 0, 0.2111], ["Si", "4a", 0, 0, 0.7118], ["Te", "8c", 0, 0.2424, 0.852], ["S", "8d", 0.2293, 0, 0.5991]], "relaxed_in": "r²SCAN", "starting_structure": "a calculated one from the Open Quantum Materials Database"}, "ground_state": {"method": "r²SCAN", "program": "dft", "energy_above_hull_meV_per_atom": 81, "magnetic_order": "none"}, "notes_on_the_results": {"notes": ["The zone's boundary is listed only where a wave doubles the cell. The softest mode there has 59% of its kinetic energy on Te and 41% on Cu, and moves the atoms mostly along a. Cu moves furthest."]}, "run_times": {"this_property": ["r²SCAN single point (8 atoms, 288 k-points): 29 s on 4 vCPUs (AMD EPYC).", "r²SCAN single point, 62 runs: from 11 s (8 atoms, 288 k-points) to 37 s (16 atoms, 144 k-points) on 16 vCPUs (AMD EPYC), summing to 26 min.", "r²SCAN DFPT permittivity and Born charges with their ground state (8 atoms, 245 k-points, further k-points of its own for the field's response): 72 s on 16 vCPUs (AMD EPYC).", "phonopy, phonon spectrum and thermal properties from given force constants (8 atoms): 2 s on 4 vCPUs (AMD EPYC).", "phonopy, phonon density of states from given force constants (8 atoms): 2 s on 4 vCPUs (AMD EPYC).", "phonopy, phonon dispersion from given force constants (8 atoms): 2 s on 4 vCPUs (AMD EPYC).", "Together these used 7.3 vCPU-hours."]}}